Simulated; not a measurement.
{"formula": "ScCo3As2", "space_group": "C2/m", "property": "electric field gradients and quadrupole couplings", "method": {"name": "r²SCAN", "program": "dft", "known_error": "In our tests on 74 crystals, none a known magnet or with a U, 83 quadrupole couplings lay typically 10% from the measured ones, but small ones can be far off, and in four salts with nearly degenerate d orbitals Fe's Mössbauer splittings were mostly 1.6 to 3 times too large."}, "notes": ["The gradients are for atoms at rest. Vzz is the tensor's principal value of largest size. A coupling is the size of eQVzz/h, for the isotope's tabulated quadrupole moment Q (Stone, IAEA, INDC(NDS)-0833, 2021). A site's number counts its element's sites in the structure's order.", "The gradients are those of the magnetic state, whose order, uneven filling of the orbitals or slight distortion can give a site a gradient or an asymmetry that the structure's symmetry forbids. Where it makes a site's atoms differ, the largest is given. An NQR line leaves out the hyperfine field of that order, which would split it.", "The remaining notes are on the crystal's structure and ground state.", "r²SCAN puts the magnetic metals Cr, Fe and Co too low in energy beside many of their compounds, so one that has been made can seem unstable, most of all where that element is among its competing phases.", "r²SCAN can give a metal moments that are too large, or that the real one lacks, and can choose the wrong order."], "caution": "Some of these results are doubtful; see the notes after them.", "values": {"sites": {"Sc1": {"Vzz_1e21_V_per_m2": 3.73, "asymmetry": 0.89, "isotope": "45Sc", "quadrupole_coupling_size_MHz": 19.8, "highest_NQR_line_MHz": 3.89}, "Sc2": {"Vzz_1e21_V_per_m2": -1.14, "asymmetry": 0.39, "isotope": "45Sc", "quadrupole_coupling_size_MHz": 6.05, "highest_NQR_line_MHz": 1.28}, "Co1": {"Vzz_1e21_V_per_m2": 3.07, "asymmetry": 0.29, "isotope": "59Co", "quadrupole_coupling_size_MHz": 31.2, "highest_NQR_line_MHz": 6.63}, "Co2": {"Vzz_1e21_V_per_m2": -2.31, "asymmetry": 0.13, "isotope": "59Co", "quadrupole_coupling_size_MHz": 23.4, "highest_NQR_line_MHz": 5.02}, "Co3": {"Vzz_1e21_V_per_m2": -0.93, "asymmetry": 0.31, "isotope": "59Co", "quadrupole_coupling_size_MHz": 9.49, "highest_NQR_line_MHz": 2.01}, "Co4": {"Vzz_1e21_V_per_m2": 1.8, "asymmetry": 0.33, "isotope": "59Co", "quadrupole_coupling_size_MHz": 18.3, "highest_NQR_line_MHz": 3.88}, "Co5": {"Vzz_1e21_V_per_m2": -2.63, "asymmetry": 0.21, "isotope": "59Co", "quadrupole_coupling_size_MHz": 26.7, "highest_NQR_line_MHz": 5.7}, "As1": {"Vzz_1e21_V_per_m2": 4.61, "asymmetry": 0.39, "Vzz_axis": "at 63° to its shortest bond (to Co)", "isotope": "75As", "quadrupole_coupling_size_MHz": 34.6, "highest_NQR_line_MHz": 17.8}, "As2": {"Vzz_1e21_V_per_m2": -3.49, "asymmetry": 0.86, "Vzz_axis": "towards a neighbouring Co", "isotope": "75As", "quadrupole_coupling_size_MHz": 26.3, "highest_NQR_line_MHz": 14.7}, "As3": {"Vzz_1e21_V_per_m2": 6.19, "asymmetry": 0.08, "Vzz_axis": "at 76° to its shortest bond (to Co)", "isotope": "75As", "quadrupole_coupling_size_MHz": 46.5, "highest_NQR_line_MHz": 23.3}}}, "structure": {"cell": {"a": 15.108, "b": 3.685, "c": 9.166, "beta": 107.32}, "sites": [["Sc", "2a", 0, 0, 0], ["Sc", "4i", 0.1567, 0, 0.6954], ["Co", "2d", 0, 0.5, 0.5], ["Co", "4i", 0.0422, 0, 0.3329], ["Co", "4i", 0.2146, 0, 0.3906], ["Co", "4i", 0.3184, 0, 0.0315], ["Co", "4i", 0.3822, 0, 0.7984], ["As", "4i", 0.1962, 0, 0.1332], ["As", "4i", 0.3599, 0, 0.5408], ["As", "4i", 0.459, 0, 0.2149]], "relaxed_in": "r²SCAN", "starting_structure": "a calculated one from the Alexandria database"}, "ground_state": {"method": "r²SCAN", "program": "dft", "energy_above_hull_meV_per_atom": 105, "magnetic_order": "ferrimagnetic", "kind_of_order_is_decided_in_this_method": false}, "notes_on_the_results": {"notes": ["By Löwdin's projections, As1's p orbital along the axis of Vzz holds 1.30 electrons, and the two across it 1.31 each on average; As2's p orbital along the axis of Vzz holds 1.29 electrons, and the two across it 1.29 each on average; As3's p orbital along the axis of Vzz holds 1.30 electrons, and the two across it 1.30 each on average. These counts move charge from anions to cations, so they compare only between sites with like neighbours, and to about 0.03 electron. In our tests an imbalance of under 0.2 electron followed the gradient poorly.", "At Sc1, Sc2, Co1, Co2, Co3, Co4 and Co5, a coarser mesh of k-points may change the gradient by up to a quarter, or by 0.04 × 10²¹ V/m² where it is small.", "Where the asymmetry is near 1, Vzz's sign and axis say little."]}, "run_times": {"this_property": ["r²SCAN single point with electric field gradients, 2 runs (18 atoms, spin-polarised): 3.0 min (432 k-points) and 8.7 min (960 k-points) on 16 vCPUs (AMD EPYC).", "r²SCAN single point (18 atoms, 480 k-points, spin-polarised): 4.2 min on 16 vCPUs (AMD EPYC).", "Together these used 4.2 vCPU-hours."]}}